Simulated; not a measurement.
{"formula": "Ca2RhPt3Si4", "space_group": "P-4m2", "property": "orbital make-up of the electronic states", "method": {"name": "r²SCAN, with Löwdin's projections of the states", "program": "our DFT code", "known_error": "In our tests on 61 crystals, our DFT code and VASP agreed within 0.05 eV on a centre and 1 point on a share nine times in ten, but another choice of orbitals often changes a share by 10 to 60% of itself, and typically moves a centre by 0.1 eV, or by 0.3 for an early metal's d and 0.7 for a metal's p."}, "notes": ["Our DFT code projects the states on free atoms' orbitals, made orthogonal by Löwdin's method, and our own script averages over energy, so counts and shares are approximate.", "A shell's centre is the mean energy of the middle 80% of its filled states, over all its element's atoms, and its marks are the means around their 10% and 90% points. Its count includes its share of the bonds, so a formally empty shell has one too.", "Energies are from the Fermi level, and states are counted down to −12 eV, or −17 for Si 3p. A shell may have gaps between its marks, so its centre is a mean and needn't be a level. Weight in a distant band can pull a mark far out, and the centre too.", "Densities of states are of both spins, and are converged to about 5%, except beside narrow peaks and in dips. Those at the Fermi level are averaged over about 0.1 eV, so beside a steep edge they take in its tail.", "The rest of the states lies in shells that aren't named, such as most elements' outer s, or in no orbital, as between the atoms. Most metals' empty p shells aren't projected on, so their neighbours' counts and shares take in part of that weight.", "The empty d shell of Ca is projected on for the shares, and not for the counts.", "The d shell of Ca is wide enough to take in part of the neighbours' states, so its weight at the Fermi level can be too high.", "These states are calculated without spin–orbit coupling, which would split Pt 5d."], "values": {"filled_shells": {"Rh 4d": {"electrons_per_atom": 8.5, "centre_eV": -3.27, "lower_mark_eV": -5.7, "upper_mark_eV": -1.7}, "Pt 5d": {"electrons_per_atom": 9.0, "centre_eV": -4.6, "lower_mark_eV": -6.6, "upper_mark_eV": -2.4}, "Si 3p": {"electrons_per_atom": 3.0, "centre_eV": -4.1, "lower_mark_eV": -7.3, "upper_mark_eV": -0.7}}, "states_at_the_fermi_level_per_eV_per_atom": 0.31, "mean_states_per_eV_per_atom_in_ranges_from_the_fermi_level": {"−1.5 to 0 eV": 0.38, "−0.3 to 0 eV": 0.36, "0 to 0.3 eV": 0.37, "0 to 1.5 eV": 0.39}, "shares_at_the_fermi_level_percent": {"Si 3p": 40, "Ca 3d": 19, "Pt 5d": 17, "Rh 4d": 11, "the rest": 12}, "states_at_the_fermi_level_per_eV_per_atom_of_its_element": {"Ca 3d": 0.3, "Rh 4d": 0.35, "Pt 5d": 0.18, "Si 3p": 0.31}}, "structure": {"cell": {"a": 4.1, "c": 10.134}, "sites": [["Ca", "2g", 0, 0.5, 0.2533], ["Rh", "1a", 0, 0, 0], ["Pt", "1b", 0.5, 0.5, 0], ["Pt", "2g", 0, 0.5, 0.6297], ["Si", "1c", 0.5, 0.5, 0.5], ["Si", "1d", 0, 0, 0.5], ["Si", "2g", 0, 0.5, 0.8687]], "relaxed_in": "r²SCAN", "starting_structure": "a calculated one from the Alexandria database"}, "ground_state": {"method": "r²SCAN", "program": "our DFT code", "energy_above_hull_meV_per_atom": 0, "magnetic_order": "none"}, "notes_on_the_results": {"notes": ["Within 1.5 eV of the Fermi level the density of states, per eV and atom and averaged over about 0.1 eV, is highest (0.49) at −0.65 eV. Within 1.5 eV of the Fermi level it is lowest (0.29) at +1.35 eV."]}, "run_times": {"this_property": ["Our DFT code, r²SCAN single point with density of states, 2 runs (10 atoms, 324 k-points, 1,792-point k-mesh for the density of states): 21 to 22 s each on 16 vCPUs (AMD EPYC).", "Of these, the runs added for the analysis of the shells (methods run: r²SCAN) used 5.9 vCPU-minutes.", "Of these, the runs added for the analysis of the Fermi level (methods run: r²SCAN) used 5.6 vCPU-minutes.", "A calculation may also rest on runs that weren't added for it."]}}